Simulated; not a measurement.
{"formula": "Ca3BN3", "space_group": "P6_3/m", "property": "lattice thermal conductivity", "of": {"temperature_K": 600}, "method": {"name": "the phonons' Boltzmann equation with three-phonon, four-phonon and isotope scattering, and wave-like tunnelling between branches, on forces from r²SCAN", "program": "The DFT code, phono3py 4.13 and FourPhonon 1.3, with our own scripts for the force constants", "known_error": "In our test of r²SCAN near 300 K on 44 crystals that are bonded in three dimensions, it lay typically 13% above single crystals' measured values and 50% above polycrystals', and one in ten was off by a factor of 2."}, "notes": ["The crystal is taken as perfectly ordered, and any mixing of its elements on one kind of site, as in a solid solution, would usually lower the conductivity, and greatly if their masses differ widely.", "The conductivity is a mean over directions, for the perfect lattice as it is at 0 K, whether or not that survives to this temperature.", "The force constants were fitted to the forces in 86 randomly displaced supercells, with Born charges found by perturbation theory with r²SCAN.", "The strongest bonds set the cubic forces' share, which says little of a loosely held atom.", "The carriers' medians are weighted by the heat that each mode carries, and that of the free path needn't be the product of the other two. These medians follow whichever modes still carry the heat, so more scattering can raise them.", "Branches are counted from the lowest at each wavevector.", "The phonons' mesh has 539 wavevectors, and a listed mode's share of the heat is that of all its equivalent wavevectors together. The modes nearest Γ also stand for the longer waves that the mesh misses, so their shares, and those of the lowest frequencies, depend on the mesh.", "Tunnelling between branches is in the conductivity, and is left out of the shares of the heat and of the medians.", "Wavevectors q are in the reciprocal axes of the conventional cell.", "The remaining notes are on the crystal's structure and ground state.", "The gap in r²SCAN is typically 20 to 30% too narrow, by our tests."], "caution": "The crystal's structure or ground state is in some doubt; see the notes after the results.", "values": {"conductivity_W_per_m_K": 4.1, "conductivity_by_axis_W_per_m_K": {"a": 3.8, "b": 3.8, "c": 4.9}, "isotopically_pure_conductivity_W_per_m_K": 4.2, "conductivity_in_100_nm_grains_W_per_m_K": 3.2, "conductivity_by_axis_within_one_100_nm_grain_W_per_m_K": {"a": 2.9, "b": 2.9, "c": 3.8}, "frequency_below_which_heat_is_carried_in_100_nm_grains_cm-1": {"50%": 106, "90%": 272}, "percent_of_heat_by_the_lowest_three_branches_in_100_nm_grains": 62, "lattice_thermal_diffusivity_mm2_per_s": 1.6, "isochoric_heat_capacity_MJ_per_m3_K": 2.67, "heat_carriers": {"median_free_path_nm": 12, "median_speed_km_per_s": 3.6, "median_lifetime_ps": 3.2, "percent_of_heat_capacity_that_carries_half_the_heat": 1.2}, "frequency_below_which_heat_is_carried_cm-1": {"50%": 87, "90%": 245}, "percent_of_heat_by_frequency_cm-1": {"0 to 50": 26, "50 to 100": 31, "100 to 150": 18, "150 to 200": 7, "200 to 250": 9, "250 to 300": 2, "300 to 350": 2, "350 to 400": 3, "over 400": 2}, "percent_of_heat_by_branch": {"1": 34, "2": 20, "3": 16, "4": 4, "5": 3, "6": 2, "7 to 42": 21}, "modes_that_carry_the_most_heat": [{"branch": 1, "at": "q = (1/7, 0, 0)", "equivalent_wavevectors": 6, "frequency_cm-1": 30, "speed_km_per_s": 3.7, "lifetime_ps": 60, "percent_of_heat": 10.2}, {"branch": 3, "at": "q = (1/7, 0, 1/11)", "equivalent_wavevectors": 12, "frequency_cm-1": 71, "speed_km_per_s": 6.7, "lifetime_ps": 4.8, "percent_of_heat": 4.3}, {"branch": 1, "at": "q = (0, 0, 1/11)", "equivalent_wavevectors": 2, "frequency_cm-1": 22, "speed_km_per_s": 3.7, "lifetime_ps": 86, "percent_of_heat": 3.7}, {"branch": 2, "at": "q = (0, 0, 1/11)", "equivalent_wavevectors": 2, "frequency_cm-1": 22, "speed_km_per_s": 3.7, "lifetime_ps": 86, "percent_of_heat": 3.7}, {"branch": 2, "at": "q = (1/7, 0, 0)", "equivalent_wavevectors": 6, "frequency_cm-1": 35, "speed_km_per_s": 4.2, "lifetime_ps": 12, "percent_of_heat": 2.6}, {"branch": 1, "at": "q = (1/7, 1/7, 0)", "equivalent_wavevectors": 6, "frequency_cm-1": 52, "speed_km_per_s": 3.8, "lifetime_ps": 19, "percent_of_heat": 2.3}, {"branch": 3, "at": "q = (1/7, 0, 0)", "equivalent_wavevectors": 6, "frequency_cm-1": 56, "speed_km_per_s": 6.5, "lifetime_ps": 3.6, "percent_of_heat": 1.9}, {"branch": 1, "at": "q = (1/7, 0, 1/11)", "equivalent_wavevectors": 12, "frequency_cm-1": 41, "speed_km_per_s": 3.9, "lifetime_ps": 6.0, "percent_of_heat": 1.8}], "heat_capacity_weighted_anharmonic_linewidth_percent_of_frequency": 3.0, "cubic_forces_at_classical_thermal_displacements_percent_of_harmonic": 20, "four_phonon_percent_of_heat_carrying_phonons_scattering": 9, "tunnelling_percent_of_conductivity": 11}, "structure": {"cell": {"a": 6.781, "c": 4.948}, "sites": [["Ca", "6h", 0.3658, 0.0769, 0.25], ["B", "2c", "1/3", "2/3", 0.25], ["N", "6h", 0.1216, 0.6915, 0.25]], "relaxed_in": "r²SCAN", "starting_structure": "a calculated one from the Alexandria database"}, "ground_state": {"method": "r²SCAN", "program": "dft", "energy_above_hull_meV_per_atom": 78, "magnetic_order": "none"}, "notes_on_the_results": {"notes": ["The conductivity would be 10% higher without four-phonon scattering, and unchanged in the relaxation-time approximation.", "Our own correction for the longest sound waves, which phono3py's mesh samples poorly, gives 12% of the conductivity.", "The grains' walls are taken to scatter every phonon. The conductivity in grains includes 0.45 W/(m K) of tunnelling, which was calculated again with the walls' scattering added to the modes' widths. The values by axis within one grain include tunnelling.", "Tunnelling isn't calculated again for the mean values without four-phonon scattering and with one isotope of each element, but is held at 0.45 W/(m K).", "By the fitted force constants, the lowest optical mode at Γ is 167 cm⁻¹, moving the atoms mostly perpendicular to c, with 93% of its kinetic energy on Ca; and the lowest mode of the waves that double the cell, at M, is 92 cm⁻¹, moving the atoms mostly perpendicular to c, with 77% of its kinetic energy on Ca and 19% on N. A mode can be low because its atoms are heavy, so these shares needn't show which atom is held most loosely.", "A separate calculation of its harmonic spectrum, by frozen waves, found no imaginary mode at its own wavevectors.", "The remaining notes are on the crystal's structure and ground state.", "The crystal lies 78 meV per atom above another structure of this formula, a measured one (COD 1511018) in space group P4/mmm."]}, "run_times": {"this_property": ["Drawing of randomly displaced supercells: 1 s on 4 vCPUs (Intel Xeon).", "r²SCAN single point, 88 runs: from 5 s (42 atoms, 12 k-points) to 25 s (70 atoms, 2×2×2 k-mesh) on 16 vCPUs, summing to 15 min.", "r²SCAN single point, 2 runs (42 atoms, 2×2×2 k-mesh): 20 s each on 4 vCPUs (Intel Xeon).", "r²SCAN DFPT permittivity and Born charges with their ground state (14 atoms, 96 k-points, further k-points of its own for the field's response): 17 s on 16 vCPUs (AMD EPYC).", "phono3py and FourPhonon, phonon Boltzmann transport with three-phonon scattering and randomly sampled four-phonon processes, after a fit of force constants to given forces (14 atoms, 539 three-phonon q-points): 2.2 min on 16 vCPUs (Intel Xeon).", "Together these used 4.8 vCPU-hours."]}}